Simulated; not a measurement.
{"formula": "YNbO4", "space_group": "C2/m", "property": "phonon spectrum", "method": {"name": "harmonic phonons by finite displacements in r²SCAN", "program": "Our DFT code for the forces and phonopy 4.13 for the interpolation, with our own scripts for the force constants and sums", "known_error": "In our tests of r²SCAN, 11 of 136 crystals with a measured structure had an imaginary mode, and in 7 crystals whose lowest mode was at 20i to 73i cm⁻¹, VASP's lay within 9 cm⁻¹ of it."}, "notes": ["The force constants are from frozen waves at 6 distinct wavevectors, on a superlattice that is at least 7 Å across.", "The LO–TO splitting is from Born charges and ε∞ found by perturbation theory in our DFT code with r²SCAN.", "The optical frequencies at Γ are without the shift of the longitudinal modes.", "The zone's boundary is listed only where a wave doubles the cell.", "The dispersion's lines are in the reciprocal axes of the conventional cell, and run from Γ up to the wave that doubles the primitive cell. A point with * is interpolated, which is least sure for the lowest branches, and can make a real mode imaginary. At ζ = 0 the longitudinal modes have their shift for that direction. On a superlattice under 10 Å across, a low mode with * can be off by half or more, as one was in our test of HfVGe.", "A negative frequency is an imaginary one.", "Wavevectors q are in the reciprocal axes of the conventional cell.", "The remaining notes are on the crystal's structure and ground state.", "In a wide-gap oxide of Ti, V, Nb, Ta, Mo or W, the gap in r²SCAN is typically 0 to 15% below the measured edge of absorption, by our tests."], "caution": "Some of these results are doubtful; see the notes after them.", "structure": {"cell": {"a": 13.476, "b": 3.975, "c": 7.14, "beta": 106.32}, "sites": [["Y", "4i", 0.1956, 0, 0.2866], ["Nb", "4i", 0.0974, 0, 0.7049], ["O", "4i", 0.0486, 0, 0.3682], ["O", "4i", 0.1329, 0, 0.9693], ["O", "4i", 0.2398, 0, 0.6391], ["O", "4i", 0.3778, 0, 0.3107]], "relaxed_in": "r²SCAN", "starting_structure": "a calculated one from the Open Quantum Materials Database"}, "values": {"has_imaginary_modes": true, "most_imaginary_frequency_cm-1": -50, "most_imaginary_at": "q = (1, 0, 0)", "highest_frequency_cm-1": 961, "optical_frequencies_at_gamma_cm-1": [-50, -28, 115, 128, 136, 150, 166, 176, 177, 209, 213, 236, 241, 250, 266, 290, 319, 324, 380, 383, 409, 414, 415, 415, 455, 474, 497, 579, 604, 704, 731, 846, 847], "highest_longitudinal_frequency_at_gamma_cm-1": 961, "frequencies_at_zone_boundary_cm-1": {"q = (1, 0, 0)": [-50, -24, 69, 78, 92, 120, 131, 154, 176, 177, 192, 197, 204, 207, 226, 241, 244, 252, 304, 309, 311, 313, 406, 408, 422, 425, 433, 453, 522, 578, 581, 604, 704, 827, 856, 873], "q = (0, 0, 1/2)": [-50, -22, 40, 41, 103, 112, 126, 139, 152, 168, 168, 173, 192, 218, 247, 247, 258, 259, 286, 310, 339, 383, 408, 409, 413, 415, 463, 470, 496, 502, 579, 604, 715, 731, 855, 958], "q = (1, 0, 1/2)": [-49, -25, 84, 100, 103, 105, 129, 135, 168, 174, 178, 197, 211, 226, 231, 232, 243, 243, 301, 314, 330, 360, 401, 406, 408, 422, 428, 450, 514, 563, 578, 604, 685, 768, 868, 920], "q = (1/2, 1/2, 0)": [97, 109, 118, 118, 125, 151, 153, 165, 186, 186, 210, 234, 241, 261, 294, 308, 313, 323, 329, 341, 351, 357, 373, 373, 385, 406, 417, 443, 592, 609, 624, 697, 709, 759, 852, 864], "q = (1/2, 1/2, 1/2)": [109, 119, 120, 137, 138, 145, 150, 163, 185, 191, 201, 232, 243, 245, 297, 305, 315, 328, 332, 341, 352, 362, 369, 378, 384, 408, 414, 440, 588, 617, 634, 654, 714, 755, 873, 877]}, "dispersion_cm-1": {"(ζ, 0, 0)": {"ζ = 0": [-50, -28, 0, 0, 0, 115, 128, 136, 162, 166, 176, 177, 213, 214, 236, 241, 266, 274, 293, 319, 329, 380, 391, 414, 415, 415, 430, 455, 497, 577, 579, 604, 704, 846, 847, 860], "ζ = 5/12*": [-51, -28, 33, 36, 73, 114, 133, 143, 165, 173, 176, 177, 211, 214, 234, 242, 261, 265, 294, 314, 317, 359, 399, 409, 416, 421, 435, 455, 506, 579, 579, 604, 704, 835, 855, 865], "ζ = 1/2*": [-51, -28, 40, 43, 86, 112, 131, 148, 167, 176, 176, 178, 210, 214, 233, 242, 257, 263, 296, 312, 316, 351, 402, 408, 417, 422, 436, 455, 509, 578, 579, 604, 704, 833, 856, 866], "ζ = 1": [-50, -24, 69, 78, 92, 120, 131, 154, 176, 177, 192, 197, 204, 207, 226, 241, 244, 252, 304, 309, 311, 313, 406, 408, 422, 425, 433, 453, 522, 578, 581, 604, 704, 827, 856, 873]}, "(0, ζ, 0)": {"ζ = 0": [-50, 0, 0, 0, 115, 128, 134, 136, 150, 166, 176, 209, 213, 233, 236, 250, 266, 286, 290, 319, 324, 380, 383, 409, 415, 415, 455, 474, 497, 579, 604, 704, 731, 748, 846, 847], "ζ = 1/12*": [-50, -3, 57, 80, 113, 123, 145, 154, 157, 166, 176, 204, 217, 219, 249, 252, 262, 293, 294, 321, 324, 378, 379, 406, 411, 420, 453, 482, 493, 582, 605, 704, 732, 747, 846, 848], "ζ = 1/2*": [96, 111, 117, 123, 124, 151, 154, 166, 181, 188, 210, 229, 243, 261, 297, 306, 311, 325, 333, 337, 347, 363, 368, 374, 382, 413, 414, 443, 593, 609, 624, 697, 709, 759, 852, 864], "ζ = 1": [-50, -24, 69, 78, 92, 120, 131, 154, 176, 177, 192, 197, 204, 207, 226, 241, 244, 252, 304, 309, 311, 313, 406, 408, 422, 425, 433, 453, 522, 578, 581, 604, 704, 827, 856, 873]}, "(0, 0, ζ)": {"ζ = 0": [-50, -28, 0, 0, 0, 115, 128, 136, 150, 166, 176, 177, 213, 228, 236, 241, 257, 266, 290, 319, 335, 380, 409, 414, 415, 415, 455, 472, 494, 497, 579, 604, 704, 764, 847, 961], "ζ = 1/4*": [-50, -22, 25, 26, 93, 112, 120, 131, 148, 160, 172, 175, 216, 221, 242, 244, 250, 266, 289, 314, 337, 382, 406, 414, 415, 415, 458, 473, 490, 502, 579, 604, 708, 750, 851, 959], "ζ = 11/24*": [-50, -22, 39, 40, 103, 112, 126, 138, 152, 165, 169, 173, 194, 218, 247, 247, 256, 260, 286, 310, 339, 383, 407, 410, 413, 415, 463, 470, 495, 502, 579, 604, 715, 732, 855, 958], "ζ = 1/2": [-50, -22, 40, 41, 103, 112, 126, 139, 152, 168, 168, 173, 192, 218, 247, 247, 258, 259, 286, 310, 339, 383, 408, 409, 413, 415, 463, 470, 496, 502, 579, 604, 715, 731, 855, 958]}}, "density_of_states": {"bin_width_cm-1": 50, "percent_of_modes": [1, 4, 12, 13, 10, 7, 11, 9, 8, 3, 2, 3, 4, 2, 2, 2, 1, 4, 1, 0], "percent_imaginary": 0.6}, "mean_frequency_cm-1": null, "zero_point_energy_meV_per_atom": null, "vibrational_entropy_J_per_K_mol_atoms": null, "isochoric_heat_capacity_J_per_K_mol_atoms": null}, "measured": ["Measured on YNbO4 (M fergusonite (monoclinic), C2/c): highest zone-centre phonon 832 cm⁻¹ (Raman-active modes only, Raman spectroscopy).", "Measured on YNbO4 (M fergusonite (monoclinic), C2/c): highest zone-centre phonon 815 cm⁻¹ (powder, Raman-active modes only, Raman spectroscopy)."], "ground_state": {"method": "r²SCAN", "program": "our DFT code", "energy_above_hull_meV_per_atom": 116, "magnetic_order": "none"}, "notes_on_the_results": {"notes": ["There are imaginary modes at 4 of the 6 wavevectors that were calculated. The lowest calculated mode is 50i cm⁻¹ at the zone-boundary point q = (1, 0, 0). It has 97% of its kinetic energy on Nb, and moves the atoms mostly along b. Nb moves furthest. So the crystal would distort at 0 K, unless zero-point motion prevents it. Heat can make such a structure stable, which harmonic phonons can't show.", "The sums over the modes don't count as values, since they need every mode to be real. With every imaginary mode, which is 0.6% of all, taken as a real one of the same size, the sums over the zone give a mean frequency of 352 cm⁻¹, a zero-point energy of 65.6 meV per atom, and at 298 K an entropy of 20.4 and a heat capacity of 19.2 J/(K·mol of atoms).", "The remaining notes are on the crystal's structure and ground state.", "The crystal lies 116 meV per atom above another structure of this formula, a measured one (COD 1530910) in space group C2/c."]}, "run_times": {"this_property": ["Our DFT code, r²SCAN single point, 25 runs (12 atoms, 72 k-points): 11 to 48 s each on 4 vCPUs (Intel Xeon), summing to 13 min.", "Our DFT code, r²SCAN single point, 72 runs (24 atoms, 36 k-points): 9 to 25 s each on 16 vCPUs, summing to 18 min.", "Our DFT code, r²SCAN DFPT permittivity and Born charges with their ground state (12 atoms, 60 k-points, further k-points of its own for the field's response): 16 s on 16 vCPUs (Intel Xeon).", "phonopy, phonon spectrum and thermal properties from given force constants (12 atoms): 5 s on 4 vCPUs (AMD EPYC).", "phonopy, phonon density of states from given force constants (12 atoms): 3 s on 4 vCPUs (AMD EPYC).", "phonopy, phonon dispersion from given force constants (12 atoms): 2 s on 4 vCPUs (AMD EPYC).", "Together these used 5.8 vCPU-hours."]}}